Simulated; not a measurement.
{"formula": "IrSbS", "space_group": "Pbca", "property": "point defect", "of": {"defect": "N on S's site"}, "method": {"name": "r²SCAN supercell at one k-point, searched from several starting structures in PBEsol, corrected for its size, and set against HSE06's band edges", "program": "VASP 6.6.1, with our DFT code for the band edges and the permittivity, and pydefect 0.10.1 for the correction", "known_error": "Twenty-four acceptors' levels were 0.26 eV from measured ones on average, and mostly too deep; formation energies were 0.5 eV off for Schottky and Frenkel pairs, nearly all in halides, and a like calculation of neutral oxygen vacancies was 0.8 eV off."}, "notes": ["Charges from +1 to −1 were calculated, in a supercell of 96 atoms whose images lie 12.3 Å apart. There, at one mean-value k-point, away from Γ, VASP relaxed nine defect structures with PBEsol, and then, with r²SCAN, the best at each charge that the defect held. A relaxation stops, often at its first step in the second functional, once it is predicted to gain under 4 meV more in the first or 8 meV in the second, and that gain is counted. One that runs out of steps may have up to 50 meV left. The size correction (after Kumagai and Oba) uses a static permittivity of 17.3 to 19.3 by axis.", "N₂ is taken as no richer than at 1000 K and 1 bar, and all else is at 0 K.", "The remaining notes are on the crystal's structure and ground state.", "The gap in r²SCAN is typically 20 to 30% too narrow, by our tests."], "caution": "Some of these results are doubtful; see the notes after them.", "values": {"host_band_gap_eV": 2.08, "stable_charges": [1, 0, -1], "transition_levels": [{"charges": "+1/0", "above_valence_band_eV": 0.56, "below_conduction_band_eV": 1.53}, {"charges": "0/-1", "above_valence_band_eV": 0.66, "below_conduction_band_eV": 1.43}], "formation_energy_with_fermi_level_at_valence_band_top_eV": {"+1": 2.96, "0": 3.52, "-1": 4.18}, "formation_energy_with_fermi_level_in_mid_gap_eV": 3.14, "growth_for_these_energies": {"favours_the_defect": "most", "chemical_potentials_from_elements_at_0_K_eV": {"N": -1.03, "S": -1.1}, "in_equilibrium_with": ["elemental Ir", "N₂ gas at 1000 K and 1 bar", "solid IrSb₂ from the Materials Project"]}, "unpaired_electrons": {"+1": 0, "0": 1, "-1": 0}}, "structure": {"cell": {"a": 6.074, "b": 6.159, "c": 12.189}, "sites": [["Ir", "8c", 0.0102, 0.1755, 0.1202], ["Sb", "8c", 0.118, 0.061, 0.3203], ["S", "8c", 0.1226, 0.6905, 0.5675]], "relaxed_in": "r²SCAN", "starting_structure": "a guess, made by putting other elements into another crystal's structure, and relaxing or resizing it with learned potentials"}, "ground_state": {"method": "r²SCAN", "program": "our DFT code", "energy_above_hull_meV_per_atom": 0, "magnetic_order": "none"}, "notes_on_the_results": {"notes": ["Aligned by the mean electrostatic potential, HSE06's valence-band top lies 0.47 eV below r²SCAN's, and its conduction-band bottom 0.20 eV above r²SCAN's, whose gap is 1.42 eV with the supercell's settings. These values leave out spin–orbit coupling, which hardly changes the ground state's gap. Unless it is said below, a deep level stays put while those edges move, so its depth changes by that edge's shift.", "At a charge of −1, it has 1 Sb at 2.15 Å and 3 Ir at 2.34 to 2.44 Å, where S had 3 Ir at 2.43 to 2.46 Å and 1 Sb at 2.52 Å. At a charge of 0, with one unpaired electron and 64% of the atoms' spin on two Ir and one N, it has 1 Sb at 2.17 Å and 3 Ir at 2.26 to 2.40 Å, where S had 3 Ir at 2.43 to 2.46 Å and 1 Sb at 2.52 Å. At a charge of +1, it has 3 Ir at 2.19 to 2.34 Å and 1 Sb at 2.21 Å, where S had 3 Ir at 2.43 to 2.46 Å and 1 Sb at 2.52 Å.", "The following capture's numbers are only for information, and aren't settled, since its level may in truth be shallow. At a charge of 0 the defect can capture an electron from the conduction-band bottom, which frees 1.42 eV. The atoms then move, by 2.8 amu^½ Å in mass-weighted distance, and give 0.29 eV to phonons, so the emission peaks at 1.14 eV. Of that relaxation, 0.02 eV is the correction for the cell's size, mostly for the ions' polarisation beyond it. The motion and its forces are only those within the cell. By the forces that set off that motion, the phonons' mean energy is 25 meV, and so the Huang–Rhys factor is 11. That makes the band 0.20 eV wide at half its height in the cold, and 0.30 eV at 300 K. The two states' parabolas cross 1.1 eV up, which is the classical barrier to capture without light. Any error in HSE06's gap passes into these energies.", "The depth of the level (0/−1) is nearly all the valence-band top's move to HSE06's and the size correction, so it may in truth be shallow. The charge 0 is stable by only 0.05 eV, which is within this method's error, so it may not be stable at all. Only the nearest neighbours are listed, so longer bonds may be left out.", "Another form of this crystal is 4 meV per atom lower, so this one may be unstable to a distortion that this supercell can't hold."]}, "run_times": {"this_property": ["Our DFT code, r²SCAN single point (24 atoms, 24 k-points): 16 s on 4 vCPUs (AMD EPYC).", "Our DFT code, HSE06 single point with band energies (24 atoms, 75 k-points, bands at 6 k-points): 7.0 min on 32 vCPUs (AMD EPYC).", "Our DFT code, r²SCAN single point with band energies (24 atoms, 75 k-points, bands at 4 k-points): 9 s on 16 vCPUs (AMD EPYC).", "Our DFT code, r²SCAN DFPT Γ-point phonons, permittivity and Born charges with their ground state (24 atoms, 48 k-points, further k-points of its own for the field's response): 2.7 min on 16 vCPUs (AMD EPYC).", "pydefect, finite-size charge corrections, 10 runs: 2 to 3 s each on 4 vCPUs, summing to 21 s.", "Its runs, timed or not, include those on the perfect crystal, and any on an element, but not those behind its hull of competing phases."]}}